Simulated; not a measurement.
{"formula": "BiScRuO6", "space_group": "P-31c", "property": "magnetic moments under pressure", "method": {"name": "r²SCAN, from cells of slightly less and more volume with the shape and atoms relaxed, at 0 K", "program": "dft", "known_error": "In our tests of r²SCAN on three strongly magnetic metals, the net moment's fall with pressure was within 12% of the measured one in two of them, but three times too small in YFe₂, and in 29 crystals whose d ln m/d ln V was 1 or more, another meta-GGA found no magnetic order in half, and typically differed by a factor of two in the rest."}, "notes": ["The values leave out spin–orbit coupling.", "The remaining notes are on the crystal's structure and ground state.", "Without a U, r²SCAN can turn an insulating oxide or halide with moments into a metal.", "The magnetic orders were compared without spin–orbit coupling, which is strong on Ru, and can change which is lowest.", "r²SCAN can give a metal moments that are too large, or that the real one lacks, and can choose the wrong order."], "caution": "Some of these results are doubtful; see the notes after them.", "values": {"log_moment_slope_with_log_volume": null, "hydrostatic_bulk_modulus_GPa": 116}, "structure": {"cell": {"a": 5.252, "c": 9.449}, "sites": [["Bi", "2b", 0, 0, 0], ["Sc", "2c", "1/3", "2/3", 0.25], ["Ru", "2d", "2/3", "1/3", 0.25], ["O", "12i", 0.0206, 0.3683, 0.635]], "relaxed_in": "r²SCAN", "starting_structure": "a calculated one from the Alexandria database"}, "ground_state": {"method": "r²SCAN", "program": "dft", "energy_above_hull_meV_per_atom": 46, "magnetic_order": "ferromagnetic"}, "notes_on_the_results": {"notes": ["With 2% less and more volume (steps of 0.02 in ln V), and the shape and atoms relaxed, in the same magnetic order, the pressure changes by +2.51 and −2.12 GPa, which is a bulk modulus of 116 GPa. Each 1% of volume changes a by 0.19% and c by 0.61%.", "The integral of the spin density's size, which is 0.28 μB per atom, changes by +1.17% when squeezed and by −2.41% when stretched. Those make no single slope, as where the spin state changes. The squeezed side alone gives a d ln m/d ln V of −0.59 and the stretched side −1.21, and neither counts as a result."]}, "run_times": {"this_property": ["r²SCAN relaxation in a fixed cell, 5 runs (18 atoms, 600 k-points, spin-polarised): from 21 s (1 step) to 43 s (4 steps) on 16 vCPUs (AMD EPYC), summing to 2.7 min."]}}